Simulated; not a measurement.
{"formula": "BaPt4Zn6", "space_group": "P-6m2", "property": "electric field gradients and quadrupole couplings", "method": {"name": "r²SCAN", "program": "dft", "known_error": "These runs use's own PAW data, which differ from the ground state's."}, "notes": ["The gradients are for atoms at rest. Vzz is the tensor's principal value of largest size. A coupling is the size of eQVzz/h, for the isotope's tabulated quadrupole moment Q (Stone, IAEA, INDC(NDS)-0833, 2021). A site's number counts its element's sites in the structure's order.", "Spin–orbit coupling is left out, which can move the gradients at and beside Pt. In our tests it moved some heavy elements' by next to nothing, and Bi's in Bi₂Se₃ by over half."], "caution": "Some of these results are doubtful; see the notes after them.", "values": {"sites": {"Ba": {"Vzz_1e21_V_per_m2": -3.4, "asymmetry": 0.0, "isotope": "137Ba", "quadrupole_coupling_size_MHz": 19.4, "highest_NQR_line_MHz": 9.69}, "Pt1": {"Vzz_1e21_V_per_m2": 4.14, "asymmetry": 0.0, "Vzz_axis": "along c"}, "Pt2": {"Vzz_1e21_V_per_m2": 8.26, "asymmetry": 0.03, "Vzz_axis": "along c"}, "Zn1": {"Vzz_1e21_V_per_m2": -1.61, "asymmetry": 0.47, "isotope": "67Zn", "quadrupole_coupling_size_MHz": 4.75, "highest_NQR_line_MHz": 1.37}, "Zn2": {"Vzz_1e21_V_per_m2": 1.92, "asymmetry": 0.55, "isotope": "67Zn", "quadrupole_coupling_size_MHz": 5.68, "highest_NQR_line_MHz": 1.62}}}, "structure": {"cell": {"a": 7.361, "c": 4.102}, "sites": [["Ba", "1a", 0, 0, 0], ["Pt", "1c", "1/3", "2/3", 0], ["Pt", "3k", 0.7948, 0.2052, 0.5], ["Zn", "3j", 0.534, 0.466, 0], ["Zn", "3k", 0.2043, 0.7957, 0.5]], "relaxed_in": "r²SCAN", "starting_structure": "a calculated one from the Alexandria database"}, "ground_state": {"method": "r²SCAN", "program": "dft", "energy_above_hull_meV_per_atom": 64, "magnetic_order": "none"}, "notes_on_the_results": {"notes": ["At Pt1, a coarser mesh of k-points changes the gradient by 5%.", "At Pt2, a coarser mesh of k-points changes the gradient by 12%.", "By Löwdin's projections in the DFT code, Pt1's d orbitals hold 9.42 electrons, and dxy + dx²−y² − (dxz + dyz)/2 − dz² is +0.03, with z along the axis of Vzz; Pt2's d orbitals hold 9.32 electrons, and dxy + dx²−y² − (dxz + dyz)/2 − dz² is −0.02, with z along the axis of Vzz. These counts move charge from anions to cations, so they compare only between sites with like neighbours, and to about 0.03 electron. A positive imbalance makes Vzz more positive, but uneven p orbitals, which aren't counted, often outweigh it.", "The gradient at Pt1 and Pt2 is what is left of large parts that cancel.", "At Ba, Zn1 and Zn2, a coarser mesh of k-points may change the gradient by up to a quarter, or by 0.04 × 10²¹ V/m² where it is small.", "We haven't compared a gradient at Pt1 and Pt2 with measurement, so the known error doesn't cover it."]}, "run_times": {"this_property": ["r²SCAN single point with electric field gradients (11 atoms, 1,296 k-points): 50 s on 4 vCPUs (Intel Xeon).", "r²SCAN single point with electric field gradients on a coarser k-mesh as a check (11 atoms, 588 k-points): 51 s on 4 vCPUs (Intel Xeon).", "r²SCAN single point (11 atoms, 588 k-points): 2.0 min on 4 vCPUs (Intel Xeon).", "Together these used 15 vCPU-minutes."]}}